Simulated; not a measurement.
{"formula": "La2ScPd3Ge4", "space_group": "P-4m2", "property": "relaxed structure and formation energy", "method": {"name": "r²SCAN", "program": "dft", "known_error": "On alloys and other crystals with few anions or none in our tests, it missed measured formation enthalpies by 0.05 eV per atom and volumes by 1.5% on average. Its competing phases and elements may have used any of our builds. Put on one zero, their energies agreed within 0.13 meV per atom in nine of ten, but about one magnetic run in fifty ended in another state."}, "notes": ["A learned potential took the relaxation's first steps, and DFT finished it. No distortion of lower symmetry was looked for, except any that an order of spins or orbitals brings, so the crystal may be unstable against one.", "The hull is built from a list of measured and predicted phases of these elements, in the same method. Most of those were relaxed by a learned potential and then loosely by DFT, which in a few left the potential's cell as it was.", "In our tests the cohesive energies of 22 transition metals missed by 0.4 eV per atom on average, and a compound carries its elements' errors in proportion.", "The states at the Fermi level are averaged over about 0.1 eV.", "A label such as Pd1 counts that element's sites, in the structure's order.", "Our list of phases has no other structure of this formula, so none was compared."], "structure": {"cell": {"a": 4.308, "c": 11.009}, "sites": [["La", "2g", 0, 0.5, 0.2648], ["Sc", "1a", 0, 0, 0], ["Pd", "1b", 0.5, 0.5, 0], ["Pd", "2g", 0, 0.5, 0.6202], ["Ge", "1c", 0.5, 0.5, 0.5], ["Ge", "1d", 0, 0, 0.5], ["Ge", "2g", 0, 0.5, 0.8497]], "relaxed_in": "r²SCAN", "before_relaxation": {"source": "a calculated one from the Alexandria database", "space_group": "P-4m2", "cell": {"a": 4.312, "c": 11.128}, "sites": [["La", "2g", 0, 0.5, 0.2639], ["Sc", "1a", 0, 0, 0], ["Pd", "1b", 0.5, 0.5, 0], ["Pd", "2g", 0, 0.5, 0.6228], ["Ge", "1c", 0.5, 0.5, 0.5], ["Ge", "1d", 0, 0, 0.5], ["Ge", "2g", 0, 0.5, 0.85]]}}, "values": {"formation_energy_eV_per_atom": -0.908, "energy_above_hull_meV_per_atom": 55, "cohesive_energy_eV_per_atom": 4.88, "band_gap_eV": 0.0, "states_at_fermi_level_per_eV_per_atom": 0.39, "unenhanced_sommerfeld_coefficient_mJ_per_K2_per_mol_of_atoms": 0.92, "density_g_per_cm3": 7.58, "volume_Å3_per_atom": 20.43, "magnetic_order": "none", "dimensions_of_bonding": 3, "is_polar": false, "nearest_neighbours_Å": {"Pd–Ge": 2.53, "Sc–Ge": 2.72, "La–Ge": 3.3}, "neighbours": {"La": "8 Ge (4 at 3.30 and 4 at 3.37 Å), 6 Pd (4 at 3.30 and 2 at 3.63 Å) and 2 Sc at 3.63 Å", "Sc": "4 Ge at 2.72 Å, 4 Pd at 3.05 Å and 4 La at 3.63 Å", "Pd1": "4 Ge at 2.72 Å, 4 Sc at 3.05 Å and 4 La at 3.63 Å", "Pd2": "5 Ge at 2.53 Å and 4 La at 3.30 Å", "Ge1 and Ge2": "4 Pd at 2.53 Å, 4 Ge at 3.05 Å and 4 La at 3.37 Å", "Ge3": "3 Pd (1 at 2.53 and 2 at 2.72 Å), 2 Sc at 2.72 Å and 4 La at 3.30 Å"}, "lowest_mixture_of_other_formulas": [{"formula": "La2Pd3Ge3", "space_group": "Pmmn", "share_of_atoms": 0.4, "formation_energy_eV_per_atom": -0.944, "structure_is_by_analogy": true}, {"formula": "La2PdGe3", "space_group": "Fmmm", "share_of_atoms": 0.3, "formation_energy_eV_per_atom": -0.979, "structure_is_from": "Alexandria"}, {"formula": "ScPdGe", "space_group": "P-62m", "share_of_atoms": 0.3, "formation_energy_eV_per_atom": -0.973, "structure_is_from": "the Materials Project"}], "energy_above_that_mixture_meV_per_atom": 55}, "notes_on_the_results": {"notes": ["The formation energy is relative to double hcp La, hcp Sc (ferromagnetic in r²SCAN, unlike the real metal; the moments lower that metal by about 40 meV per Sc atom), fcc Pd (ferromagnetic in r²SCAN, unlike the real metal; the moments lower that metal by about 10 meV per Pd atom) and diamond Ge.", "No lower state came from starting with parallel spins."]}, "run_times": {"relaxation_and_ground_state": ["The learned potential PET-MAD, first guess at the structure, which DFT may not use (10 atoms): 12 s on 4 vCPUs (AMD EPYC).", "r²SCAN single point, 5 runs (10 atoms): from 14 s (192 k-points, light settings) to 26 s (192 k-points, spin-polarised, light settings) on 4 vCPUs (AMD EPYC), summing to 1.8 min.", "r²SCAN relaxation (10 atoms, 196 k-points, 4 steps): 12 s on 16 vCPUs (AMD EPYC).", "r²SCAN single point with band energies (10 atoms, 256 k-points, bands at 121 k-points): 14 s on 16 vCPUs (AMD EPYC).", "Together these used 15 vCPU-minutes."]}}